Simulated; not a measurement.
{"material": "amorphous SiO₂/largely crystalline HfO₂ with an oxide layer of 75% Zr and 25% La", "family": "dipole layers between amorphous silica and largely crystalline hafnia", "design": {"dopant": "La", "codopant": "Zr", "share": 75}, "added_cations_1e14_per_cm2": {"La": 1.81, "Zr": 5.44}, "method": "Learned potentials made this structure. NEP89 quenched the two films, and PET-MAD relaxed them, and then, with every mass set to 25 u, melted the middle of the stack at 5000 K, held it at 3200 K for 4.5 ps, cooled it to 1400 K in 9 ps and then to 100 K, and relaxed it. r²SCAN at 500 eV (PAW, Γ point, dipole correction) then relaxed it for up to 12 steps, towards 0.12 eV/Å. Atoms tagged 0 stayed where the potentials put them, and those tagged 2 moved as one body. The undoped stacks' and crystalline oxides' values were calculated beforehand in the DFT code, with the same PAW files. A threshold shift is the vacuum step of a blank, which is the same stack with a layer of HfO₂, less this stack's.", "check_against_measurements": "This method missed its check: for six elements, differences between mean shifts were 0.32 V off, where 0.25 was allowed and predicting no change gives 0.44. That supports a large change's direction, and not its size. The other quantities are unchecked. No measured shift was compared for Zr.", "limits": "There is no silicon channel, gate metal or fixed charge, and the layer was put at the interface by hand. The potentials have no explicit long-range electrostatics. PET-MAD's energies favour large dipoles more than r²SCAN's do, so it probably exaggerates differences between layers. The slab's free faces can set its gap. The melt's height is fixed by an assumed volume for each oxide, which the added thickness mostly repeats.", "note": "This is one small glass. Its step scatters from glass to glass by 0.6 to 1.2 V, depending on the layer, so only the mean of many is a prediction. A state's shares are as the DFT code divides it among the atoms, and another division would give other shares.", "zero_of_the_shifts": "The blank only adds HfO₂ to HfO₂, which should shift nothing, yet its vacuum step lies 0.26 ± 0.05 V from that of the stack with no layer, for an unknown cause. So the zero of these shifts is unsure by about that much, and those from the blank were mostly more negative than the measured ones. This layer's mean shift is negative from the blank and positive from the stack with no layer, so the calculation doesn't show which way it moves a threshold.", "threshold_shift_of_all_cells_V": {"mean": -0.254, "standard_error": 0.067, "cells": 128, "mean_from_the_stack_with_no_layer": 0.01}, "r2SCAN": {"vacuum_step_hafnia_less_silica_eV": -0.536, "slab_gap_eV": 3.83, "highest_filled_state_shares": {"O": 0.96, "Si": 0.0, "Hf": 0.04, "Zr": 0.0, "La": 0.0}, "lowest_empty_state_shares": {"O": 0.34, "Si": 0.0, "Hf": 0.23, "Zr": 0.35, "La": 0.08}, "threshold_shift_V": -1.463, "largest_force_left_eV_per_angstrom": 0.108, "dopants": {"La": {"effective_coordination_number": 5.57, "oxygen_bond_angstrom": 2.442, "share_of_its_oxygens_on_Si": 0.27, "share_of_its_oxygens_on_Hf": 0.73}, "Zr": {"effective_coordination_number": 4.8, "oxygen_bond_angstrom": 2.057, "share_of_its_oxygens_on_Si": 0.28, "share_of_its_oxygens_on_Hf": 0.68}}, "Si_O_Si_bridges": 43, "oxygens_on_one_Si": 10, "O_O_bonds": 0}, "HSE06_on_that_structure": {"vacuum_step_hafnia_less_silica_eV": -0.604, "slab_gap_eV": 4.961}, "structure_from_the_learned_potentials": {"cell_angstrom": [10.5, 10.5, 29.0], "elements": "O O O O Si O O Si O O O Si O O Si O O Si O O O O O O O O O O Si O Si O Si O O Si O Si O O O O Si O Si O O Si O O Si Si Si O O Si O O O O O Si Si O Si Si O Si Si Si O O O O O O O O O O O Hf Hf O Hf Hf O O O O O O O O O O O O O Hf O Hf O Hf O O O Hf O O O O Hf O O O O O Hf O Hf O Hf Hf Hf Hf Hf Hf Hf Hf O O O Hf Hf O O Hf O O O Hf O Hf Zr O O O Zr O O La O Zr O Zr O O O O O O Zr O Zr La O", "tags": "10111101010011110011001101001001100010001001010101010111000000010100100111211111222121211122212122222212121112221111221211211111212212222222111211111111111111111111111", "positions_angstrom": [[1.102, 1.545, 10.155], [8.316, 8.392, 5.383], [4.721, 3.85, 11.684], [5.463, 6.954, 16.096], [1.236, 1.838, 11.761], [6.936, 6.708, 13.64], [6.318, 6.711, 5.205], [4.312, 2.314, 11.528], [1.421, 1.264, 5.458], [6.415, 0.414, 10.1], [6.534, 1.057, 5.884], [5.37, 5.598, 5.896], [3.942, 9.648, 10.12], [4.08, 5.405, 9.771], [7.935, 8.764, 11.423], [0.438, 3.831, 15.035], [9.181, 1.003, 5.525], [1.27, 0.757, 8.756], [7.702, 10.204, 12.204], [8.05, 2.167, 11.64], [0.269, 9.429, 5.659], [5.67, 9.144, 5.691], [6.538, 7.981, 11.441], [3.2, 7.592, 8.674], [2.613, 5.385, 7.5], [5.108, 8.635, 13.63], [7.86, 4.992, 8.061], [8.038, 2.604, 7.241], [3.909, 5.249, 11.396], [3.978, 0.631, 5.659], [2.709, 4.539, 6.115], [4.663, 6.388, 12.245], [2.651, 8.704, 9.715], [3.137, 3.019, 6.412], [5.168, 0.045, 7.957], [8.206, 8.943, 8.284], [1.449, 9.682, 9.203], [0.126, 0.5, 6.042], [1.202, 4.577, 5.523], [2.591, 0.856, 7.829], [0.151, 3.041, 12.003], [9.595, 8.329, 7.705], [6.825, 8.054, 5.966], [1.932, 7.94, 10.957], [2.78, 1.459, 6.328], [4.272, 1.741, 10.006], [8.992, 4.563, 5.721], [5.763, 7.45, 12.79], [10.44, 6.802, 5.731], [5.603, 1.533, 12.285], [10.389, 5.257, 6.204], [0.467, 0.793, 14.495], [3.793, 6.082, 8.34], [9.167, 7.994, 12.154], [9.266, 3.606, 9.822], [6.965, 0.965, 11.503], [3.939, 5.173, 5.228], [8.042, 10.459, 7.718], [7.034, 8.044, 7.595], [0.086, 0.824, 7.654], [4.993, 6.322, 7.297], [9.786, 8.22, 6.09], [7.77, 4.099, 6.711], [8.355, 8.973, 9.876], [9.235, 4.966, 8.93], [4.893, 0.306, 9.503], [6.305, 4.276, 6.053], [5.329, 0.082, 6.334], [9.133, 3.4, 11.424], [7.97, 1.132, 6.606], [10.423, 5.112, 7.838], [0.842, 0.738, 12.898], [7.16, 0.718, 19.389], [9.586, 3.404, 19.999], [5.68, 6.946, 23.741], [10.412, 8.6, 17.403], [5.223, 1.955, 17.829], [3.158, 6.553, 17.674], [4.383, 10.302, 20.029], [0.321, 5.149, 17.66], [8.442, 1.695, 21.979], [1.722, 8.692, 23.368], [4.308, 10.443, 22.268], [7.891, 8.34, 19.035], [9.556, 3.445, 22.268], [3.724, 5.198, 19.339], [5.72, 5.189, 21.785], [2.608, 1.467, 17.874], [9.866, 6.288, 15.602], [7.728, 8.438, 16.222], [8.121, 6.941, 23.794], [2.87, 10.442, 23.792], [3.193, 5.193, 21.98], [0.352, 9.818, 15.262], [0.429, 6.944, 23.74], [3.712, 4.092, 17.49], [5.68, 3.442, 23.743], [0.472, 8.691, 21.782], [2.87, 3.442, 23.795], [1.721, 5.192, 23.367], [8.121, 10.442, 23.792], [6.974, 8.691, 23.369], [8.6, 4.691, 12.178], [1.722, 1.69, 23.368], [9.878, 0.655, 17.611], [0.47, 5.193, 21.781], [1.647, 9.738, 19.132], [3.205, 8.384, 18.866], [1.989, 4.364, 19.669], [3.193, 1.694, 21.979], [8.444, 8.692, 21.978], [8.441, 5.193, 21.978], [8.922, 1.579, 19.194], [4.494, 3.422, 20.085], [5.687, 5.535, 18.505], [5.723, 3.908, 15.937], [8.121, 3.444, 23.795], [5.72, 1.684, 21.786], [10.329, 8.612, 19.516], [0.47, 1.684, 21.784], [4.073, 5.562, 16.114], [9.672, 6.816, 20.182], [6.973, 1.691, 23.37], [0.225, 5.093, 19.708], [0.991, 6.876, 16.872], [9.437, 4.312, 16.374], [4.005, 1.656, 19.306], [8.916, 10.053, 16.145], [4.307, 3.444, 22.272], [6.435, 9.434, 19.811], [2.87, 6.942, 23.793], [5.721, 8.69, 21.785], [9.624, 10.428, 20.155], [9.558, 10.443, 22.266], [6.973, 5.192, 23.37], [3.193, 8.692, 21.978], [0.43, 3.444, 23.737], [4.308, 6.944, 22.269], [5.68, 10.444, 23.741], [0.429, 10.443, 23.74], [1.698, 1.354, 15.47], [1.395, 10.419, 17.18], [2.875, 9.102, 16.901], [9.558, 6.943, 22.266], [8.71, 5.922, 13.806], [4.707, 1.274, 15.12], [3.343, 4.014, 14.792], [2.799, 2.15, 12.116], [0.243, 6.987, 11.332], [2.256, 6.33, 15.287], [7.92, 5.378, 17.36], [5.272, 9.428, 15.701], [8.266, 2.864, 17.555], [3.563, 2.428, 16.138], [9.624, 6.173, 9.945], [6.367, 3.801, 17.77], [9.422, 1.237, 14.757], [5.369, 8.637, 18.297], [7.176, 0.442, 15.841], [1.352, 7.231, 19.019], [4.008, 7.031, 20.162], [2.39, 5.123, 11.932], [1.66, 4.875, 13.955], [8.215, 4.246, 14.793], [6.945, 7.125, 17.56], [6.904, 2.251, 14.587], [0.224, 6.11, 13.072]]}, "structure_after_r2SCAN": {"cell_angstrom": [10.5, 10.5, 29.0], "elements": "O O O O Si O O Si O O O Si O O Si O O Si O O O O O O O O O O Si O Si O Si O O Si O Si O O O O Si O Si O O Si O O Si Si Si O O Si O O O O O Si Si O Si Si O Si Si Si O O O O O O O O O O O Hf Hf O Hf Hf O O O O O O O O O O O O O Hf O Hf O Hf O O O Hf O O O O Hf O O O O O Hf O Hf O Hf Hf Hf Hf Hf Hf Hf Hf O O O Hf Hf O O Hf O O O Hf O Hf Zr O O O Zr O O La O Zr O Zr O O O O O O Zr O Zr La O", "tags": "10111101010011110011001101001001100010001001010101010111000000010100100111211111222121211122212122222212121112221111221211211111212212222222111211111111111111111111111", "positions_angstrom": [[1.061, 1.573, 10.116], [8.316, 8.392, 5.383], [4.512, 3.808, 11.708], [5.116, 6.754, 15.886], [1.162, 1.725, 11.732], [6.708, 6.583, 13.488], [6.318, 6.711, 5.205], [4.233, 2.247, 11.535], [1.421, 1.264, 5.458], [6.37, 0.367, 10.079], [6.534, 1.057, 5.884], [5.37, 5.598, 5.896], [3.91, 9.623, 10.126], [4.053, 5.324, 9.724], [7.836, 8.667, 11.388], [0.1, 3.661, 14.92], [9.181, 1.003, 5.525], [1.27, 0.757, 8.756], [7.574, 10.088, 12.196], [8.103, 2.007, 11.505], [0.269, 9.429, 5.659], [5.67, 9.144, 5.691], [6.441, 7.878, 11.298], [3.187, 7.574, 8.704], [2.613, 5.385, 7.5], [4.989, 8.638, 13.414], [7.86, 4.992, 8.061], [8.038, 2.604, 7.241], [3.73, 5.199, 11.326], [3.978, 0.631, 5.659], [2.709, 4.539, 6.115], [4.429, 6.384, 12.143], [2.615, 8.684, 9.74], [3.137, 3.019, 6.412], [5.168, 0.045, 7.957], [8.206, 8.943, 8.284], [1.443, 9.687, 9.208], [0.126, 0.5, 6.042], [1.202, 4.577, 5.523], [2.591, 0.856, 7.829], [0.129, 2.983, 12.019], [9.595, 8.329, 7.705], [6.825, 8.054, 5.966], [1.879, 7.936, 10.974], [2.78, 1.459, 6.328], [4.221, 1.708, 10.0], [8.992, 4.563, 5.721], [5.598, 7.392, 12.633], [10.44, 6.802, 5.731], [5.588, 1.528, 12.248], [10.389, 5.257, 6.204], [0.176, 0.545, 14.316], [3.793, 6.082, 8.34], [9.044, 7.88, 12.14], [9.313, 3.58, 9.779], [6.939, 0.891, 11.475], [3.939, 5.173, 5.228], [8.042, 10.459, 7.718], [7.034, 8.044, 7.595], [0.086, 0.824, 7.654], [4.993, 6.322, 7.297], [9.786, 8.22, 6.09], [7.77, 4.099, 6.711], [8.326, 8.953, 9.873], [9.235, 4.966, 8.93], [4.853, 0.277, 9.499], [6.305, 4.276, 6.053], [5.329, 0.082, 6.334], [9.106, 3.3, 11.362], [7.97, 1.132, 6.606], [10.423, 5.112, 7.838], [0.635, 0.561, 12.731], [6.792, 0.52, 19.155], [9.182, 3.176, 19.754], [5.293, 6.73, 23.519], [10.067, 8.396, 17.204], [4.815, 1.746, 17.672], [2.802, 6.348, 17.506], [4.01, 10.074, 19.805], [0.014, 4.946, 17.48], [8.056, 1.478, 21.757], [1.336, 8.475, 23.145], [3.922, 10.226, 22.046], [7.547, 8.163, 18.799], [9.169, 3.228, 22.046], [3.285, 4.97, 19.139], [5.334, 4.973, 21.563], [2.237, 1.246, 17.707], [9.52, 6.13, 15.496], [7.433, 8.116, 15.985], [7.735, 6.724, 23.572], [2.483, 10.226, 23.57], [2.807, 4.976, 21.758], [0.092, 9.556, 15.041], [0.042, 6.728, 23.517], [3.216, 3.853, 17.311], [5.293, 3.226, 23.521], [0.085, 8.474, 21.56], [2.484, 3.226, 23.573], [1.335, 4.976, 23.145], [7.734, 10.225, 23.57], [6.588, 8.475, 23.147], [8.475, 4.55, 12.089], [1.336, 1.474, 23.146], [9.541, 0.417, 17.392], [0.084, 4.976, 21.559], [1.284, 9.529, 18.953], [2.86, 8.188, 18.701], [1.582, 4.087, 19.507], [2.806, 1.477, 21.757], [8.058, 8.475, 21.756], [8.055, 4.977, 21.755], [8.569, 1.334, 18.947], [4.156, 3.232, 19.862], [5.214, 5.326, 18.188], [5.378, 3.682, 15.889], [7.734, 3.227, 23.573], [5.334, 1.468, 21.564], [9.956, 8.392, 19.314], [0.083, 1.467, 21.561], [3.764, 5.328, 15.995], [9.289, 6.598, 19.963], [6.586, 1.474, 23.148], [-0.172, 4.862, 19.502], [0.702, 6.672, 16.702], [9.077, 4.148, 16.255], [3.602, 1.449, 19.145], [8.639, 9.715, 15.939], [3.921, 3.227, 22.05], [6.089, 9.232, 19.606], [2.484, 6.725, 23.571], [5.334, 8.474, 21.563], [9.236, 10.21, 19.938], [9.172, 10.227, 22.044], [6.586, 4.976, 23.148], [2.806, 8.476, 21.756], [0.043, 3.228, 23.515], [3.921, 6.728, 22.047], [5.294, 10.227, 23.519], [0.042, 10.226, 23.517], [1.372, 1.142, 15.297], [1.056, 10.202, 17.009], [2.518, 8.865, 16.735], [9.172, 6.726, 22.044], [8.473, 5.8, 13.699], [4.424, 1.063, 14.996], [3.066, 3.781, 14.623], [2.724, 1.976, 12.128], [0.218, 6.914, 11.364], [1.945, 6.052, 15.135], [7.595, 5.146, 17.371], [4.941, 9.23, 15.545], [7.88, 2.617, 17.269], [3.224, 2.197, 15.989], [9.577, 6.171, 9.949], [6.014, 3.562, 17.712], [9.117, 0.946, 14.549], [5.037, 8.402, 18.114], [6.9, 0.142, 15.805], [0.996, 7.025, 18.842], [3.641, 6.799, 19.96], [2.169, 5.102, 11.754], [1.376, 4.581, 13.798], [7.874, 4.135, 14.677], [6.592, 6.9, 17.362], [6.679, 2.017, 14.638], [0.037, 5.978, 13.048]]}, "run_times": ["melt and quench of 2 cells with the learned potential PET-MAD, 64 runs (167 atoms): 2,457 to 5,868 s each on 4 vCPUs (AMD EPYC, Intel Xeon).", "r²SCAN relaxation, 128 runs (167 atoms): 83 to 925 s each on 16 vCPUs (AMD EPYC, Intel Xeon).", "HSE06 single point, 4 runs (167 atoms): 431 to 597 s each on 16 vCPUs (AMD EPYC)."]}